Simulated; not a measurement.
{"formula": "La3SbSe2", "space_group": "P-3m1", "property": "band gap", "method": {"name": "HSE06, without phonons or spin–orbit coupling, but for the values that name the coupling", "program": "dft", "known_error": "In our tests HSE06 closed several narrow gaps, of up to 0.3 eV, and an optical one of 0.75 eV. A zero can also be false where the real crystal has a lower symmetry."}, "notes": ["The calculation keeps the crystal's symmetry, so it could miss a gap that needs orbitals or charges to order, or atoms to pair."], "values": {"band_gap_eV": 0.0, "band_gap_with_spin_orbit_eV": 0.0}, "structure": {"cell": {"a": 4.418, "c": 10.741}, "sites": [["La", "1a", 0, 0, 0], ["La", "2d", "1/3", "2/3", 0.3215], ["Sb", "1b", 0, 0, 0.5], ["Se", "2d", "1/3", "2/3", 0.841]], "relaxed_in": "r²SCAN+rVV10", "starting_structure": "a calculated one from the Open Quantum Materials Database"}, "ground_state": {"method": "r²SCAN+rVV10", "program": "dft", "energy_above_hull_meV_per_atom": 8, "band_gap_eV": 0.0, "band_gap_with_spin_orbit_eV": 0.0, "magnetic_order": "none"}, "notes_on_the_results": {"notes": ["When HSE06 is made self-consistent with spin–orbit coupling, there is still no gap."]}, "run_times": {"this_property": ["HSE06 single point with band energies (6 atoms, 72 k-points, bands at 5 k-points): 24 s on 16 vCPUs (AMD EPYC).", "r²SCAN+SOC single point with band energies (6 atoms, 144 k-points, with a search for the band edges over many further k-points): 12 s on 16 vCPUs (AMD EPYC).", "HSE06+SOC single point (6 atoms, 72 k-points): 78 s on 16 vCPUs (AMD EPYC).", "r²SCAN single point, 2 runs (6 atoms): 4 s (75 k-points) and 14 s (605 k-points) on 4 vCPUs.", "r²SCAN single point with band energies (6 atoms, 243 k-points, bands at 139 k-points): 18 s on 4 vCPUs (Intel Xeon).", "Together these used 33 vCPU-minutes."]}}